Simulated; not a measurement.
{"formula": "YRhPO", "space_group": "P4/nmm", "property": "electric field gradients and quadrupole couplings", "method": {"name": "r²SCAN", "program": "dft", "known_error": "In our tests on 74 crystals, none a known magnet or with a U, 83 quadrupole couplings lay typically 10% from the measured ones, but small ones can be far off, and in four salts with nearly degenerate d orbitals Fe's Mössbauer splittings were mostly 1.6 to 3 times too large."}, "notes": ["The gradients are for atoms at rest. Vzz is the tensor's principal value of largest size. A coupling is the size of eQVzz/h, for the isotope's tabulated quadrupole moment Q (Stone, IAEA, INDC(NDS)-0833, 2021).", "The gradients are those of the magnetic state, whose order, uneven filling of the orbitals or slight distortion can give a site a gradient or an asymmetry that the structure's symmetry forbids. Where it makes a site's atoms differ, the largest is given. An NQR line leaves out the hyperfine field of that order, which would split it."], "caution": "Some of these results are doubtful; see the notes after them.", "structure": {"origin_choice": 2, "cell": {"a": 3.942, "c": 8.018}, "sites": [["Y", "2c", 0.25, 0.25, 0.3659], ["Rh", "2a", 0.75, 0.25, 0], ["P", "2c", 0.25, 0.25, 0.8437], ["O", "2b", 0.75, 0.25, 0.5]], "relaxed_in": "r²SCAN", "starting_structure": "a calculated one from the Alexandria database"}, "values": {"sites": {"Y": {"Vzz_1e21_V_per_m2": 6.88, "asymmetry": 0.0}, "Rh": {"Vzz_1e21_V_per_m2": 2.29, "asymmetry": 0.0}, "P": {"Vzz_1e21_V_per_m2": -2.89, "asymmetry": 0.0}, "O": {"Vzz_1e21_V_per_m2": 0.94, "asymmetry": 0.0, "Vzz_axis": "along c", "isotope": "17O", "quadrupole_coupling_size_MHz": 0.584, "highest_NQR_line_MHz": 0.175}}}, "ground_state": {"method": "r²SCAN", "program": "dft", "energy_above_hull_meV_per_atom": 20, "magnetic_order": "antiferromagnetic", "kind_of_order_is_decided_in_this_method": false}, "notes_on_the_results": {"notes": ["By Löwdin's projections, O's p orbital along the axis of Vzz holds 1.67 electrons, and the two across it 1.66 each on average. These counts move charge from anions to cations, so they compare only between sites with like neighbours, and to about 0.03 electron. In our tests an imbalance of under 0.2 electron followed the gradient poorly.", "At Y, Rh and P, a coarser mesh of k-points may change the gradient by up to a quarter, or by 0.04 × 10²¹ V/m² where it is small.", "The remaining notes are on the crystal's structure and ground state.", "The magnetic order is undecided, since the lowest states are too close to rank with confidence. DFT often gives a metal weak moments that the real one lacks, so this one's may not be real."]}, "run_times": {"this_property": ["r²SCAN single point with electric field gradients, 2 runs (16 atoms, spin-polarised): 19 s (507 k-points) and 21 s (768 k-points) on 16 vCPUs (AMD EPYC).", "r²SCAN single point (16 atoms, 392 k-points, spin-polarised): 21 s on 16 vCPUs (AMD EPYC).", "Together these used 16 vCPU-minutes."]}}